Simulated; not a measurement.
{"formula": "In3GaO6", "space_group": "Ia-3", "property": "elastic stiffness", "method": {"name": "r²SCAN, from the stresses under strains of about 1% with the atoms relaxed, at 0 K", "program": "dft", "known_error": "In our tests of r²SCAN on semiconductors and insulators without moments, the bulk modulus was typically 6% from the measured one (167 crystals), and the shear modulus 4%, mostly too high (57)."}, "notes": ["The constants are the independent ones, in Voigt's notation.", "The first three moduli are a polycrystal's, as Hill's means of Reuss's and Voigt's bounds, and they give the sound speeds and the Debye temperature. The hydrostatic bulk modulus is a single crystal's, in the limit of zero pressure. The minimum conductivity is Cahill's estimate of what vibrations alone would carry in the same solid fully disordered, at high temperature, and isn't the crystal's.", "An elastically stable crystal can still have unstable vibrations.", "The remaining notes are on the crystal's structure and ground state.", "The gap of an oxide of Zn, Cd, In or tetravalent Sn in r²SCAN is often half the real one."], "caution": "The crystal's structure or ground state is in some doubt; see the notes after the results.", "structure": {"cell": {"a": 9.935}, "sites": [["In", "24d", 0.2864, 0, 0.25], ["Ga", "8a", 0, 0, 0], ["O", "48e", 0.0868, 0.1331, 0.6291]], "relaxed_in": "r²SCAN", "starting_structure": "an ordered model of a disordered alloy, made by putting other elements into a structure from the Materials Project or the Crystallography Open Database and relaxing it with the learned potential PET-OMat"}, "values": {"bulk_modulus_GPa": 177, "shear_modulus_GPa": 71.9, "young_modulus_GPa": 190, "poisson_ratio": 0.32, "elastically_stable": true, "elastic_constants_GPa": {"C11": 274, "C12": 128, "C44": 71.4}, "density_g_per_cm3": 6.91, "hydrostatic_bulk_modulus_GPa": 177, "bulk_modulus_bounds_GPa": [177, 177], "shear_modulus_bounds_GPa": [71.9, 71.9], "universal_anisotropy_index": 0.0, "bulk_over_shear_modulus": 2.46, "young_moduli_along_x_y_z_GPa": [191, 191, 191], "linear_compressibilities_along_x_y_z_per_TPa": [1.88, 1.88, 1.88], "longitudinal_sound_speed_km_per_s": 6.28, "transverse_sound_speed_km_per_s": 3.22, "mean_sound_speed_km_per_s": 3.61, "debye_temperature_K": 466, "minimum_lattice_thermal_conductivity_W_per_m_K": 1.3}, "ground_state": {"method": "r²SCAN", "program": "dft", "energy_above_hull_meV_per_atom": 39, "magnetic_order": "none"}, "notes_on_the_results": {"notes": ["The remaining notes are on the crystal's structure and ground state.", "Another structure of this formula, one from Alexandria in space group R-3, lies 19 meV per atom below the crystal."]}, "run_times": {"this_property": ["r²SCAN relaxation in a fixed cell for the elastic constants, 3 runs (40 atoms, 32 k-points): from 11 s (2 steps) to 29 s (4 steps) on 16 vCPUs (AMD EPYC), summing to 64 s."]}}